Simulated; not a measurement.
{"step": "Zn(C2H5)2Cl* + WCl5* → W(C2H5)Cl5* + Zn(C2H5)Cl*", "face": "W(110)", "about": "Part of a network of reactions for the thermal atomic layer deposition of W on itself. The slab was cut from the crystal at rev-vdW-DF2's lattice (a = 3.172 Å), and is 6.7 Å thick, with its lowest 50% of atoms held. In rev-vdW-DF2's tests of this slab with Cl, CO and an adatom, a finer k-mesh than the energies' moved an energy of adsorption by up to 0.04 eV (2.1%), a wider cell (where the site was the same) by 0.010 eV (0.5%), and more held layers by 0.02 eV (0.8%), where the percentages are of those energies' mean size.", "method": "Plane-wave PAW DFT in our DFT code. rev-vdW-DF2 made the structures and vibrations, from starts that learned potentials proposed, and r²SCAN+rVV10, optB88-vdW and RPBE are single points on those structures. optB88-vdW is close kin to rev-vdW-DF2, so their agreement shows little, and RPBE has no dispersion, so it binds large fragments too weakly. A star marks what is adsorbed. Each fragment is alone in its cell on a clean face, where a film that grows is crowded and rough. Energies are electronic, with no zero-point energy unless they say so. The slab is W64, with its lowest 32 atoms held, in a cell of 1.14 nm² by 27.5 Å, with a dipole correction. Its k-mesh is 3×3 for structures and 3×3 for energies, which are extrapolated from a Gaussian smearing of 0.2 eV. Each energy had a search for lower electronic states. rev-vdW-DF2's also tested for a magnet, and the other methods have spin only where it found one. Reactants and products are each at their lowest found, and apart, from runs that aren't among those timed here. For a metal complex that any cycle doses, a whole silane, H2, O2, O3 and N2O, that is only among the forms in which it lands from the gas.", "search": "The learned potential PET-MAD began 36 scans and 80 guesses with the bonds half made, and refined the lowest.", "known_errors": ["Against 9 binding energies of H, O and small molecules on Ru, Rh and Ir, derived from measurements, the mean absolute error was 0.33 eV (29% of the mean size) in rev-vdW-DF2, 0.49 (43%) in r²SCAN+rVV10, 0.33 (29%) in optB88-vdW and 0.29 (25%) in RPBE. In rev-vdW-DF2, all of them were too strong. RPBE's error is mostly that of NH₃ and two alkanes, which it binds too weakly or not at all. In rev-vdW-DF2, 7 differences between them of over 0.2 eV (0.61 on average) were 25% off, and 100% had the right sign. So rev-vdW-DF2 missed our pass mark (0.2 eV and 25%, with differences under 50% off and 85% right in sign). Trends between faces are barely tested. No measured case had a halogen, a precursor or a large ligand, or was on Mo or a compound.", "In all 26 whole reactions that were checked against tabulated enthalpies (of metal halides, carbonyls and RuO₄), all four methods put the way from the gaseous precursor to the film too far uphill, by a mean 1.6 to 1.9 eV a molecule (47% to 57% of the mean size). Their spread doesn't show this error, and how it's shared among the steps is unknown.", "A random 162 steps were searched again on PET-MAD alone, about three times as hard and from another seed. In rev-vdW-DF2 its top was over 0.1 eV lower (about 14% of a typical barrier) in 24, and that much higher in 11. Only 10 of the lower ones were converged saddles that lead to the products, and those were at most 0.5 eV lower.", "As a test of the program alone, VASP made r²SCAN+rVV10 single points on the same structures for 1099 steps of smaller fragments without spin. Its barriers differed from our DFT code's by a mean 0.004 eV (0.6% of their mean size), and by at most 0.03."], "outcome": "Its barrier is unknown, which doesn't show that the step is slow. The search with the potential found no path from these reactants to these products.", "notes": ["Zn(C2H5)Cl* has no energy, as it relaxed to Zn(C2H5)* + Cl*."], "run_times": ["a search for a fragment's poses with the learned potential PET-MAD (116 atoms): 999 s on 16 vCPUs (AMD EPYC).", "a search for a step's saddles with the learned potential PET-MAD (122 atoms): 1,830 s on 16 vCPUs (AMD EPYC)."]}